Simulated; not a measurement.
{"series": "Al(Me-amd)(C2H5)2* → Al(C2H5)2* + Me-amd* (Me-amd is N,N'-dimethylacetamidinate, C4H9N2), on the clean faces of conductors", "what_changes": "the face", "about": "These values are gathered from the members' own records, and the series may have further members that aren't given here. A pair of members is compared in the methods that have both. The methods disagree on it if two put it in opposite orders, each by more than any stated margin, and it's otherwise too close to tell if one is within that margin. Signs are counted likewise. A percentage is null where the mean size is within the margin. Agreement between methods doesn't show that they're right.", "quantities": [{"quantity": "the reaction's energy, in eV", "methods_and_checks": ["Plane-wave PAW DFT. rev-vdW-DF2 made the structures and vibrations, from starts that learned potentials proposed, and r²SCAN+rVV10, optB88-vdW and RPBE are single points on those structures. optB88-vdW is close kin to rev-vdW-DF2, so their agreement shows little, and RPBE has no dispersion, so it binds large fragments too weakly. A star marks what is adsorbed. Each fragment is alone in its cell on a clean face, where a film that grows is crowded and rough. Energies are electronic, with no zero-point energy unless they say so. Against 9 binding energies of H, O and small molecules on Ru, Rh and Ir, derived from measurements, the mean absolute error was 0.33 eV (29% of the mean size) in rev-vdW-DF2, 0.49 (43%) in r²SCAN+rVV10, 0.33 (29%) in optB88-vdW and 0.29 (25%) in RPBE. In rev-vdW-DF2, all of them were too strong. RPBE's error is mostly that of NH₃ and two alkanes, which it binds too weakly or not at all. In rev-vdW-DF2, 7 differences between them of over 0.2 eV (0.61 on average) were 25% off, and 100% had the right sign. So rev-vdW-DF2 missed our pass mark (0.2 eV and 25%, with differences under 50% off and 85% right in sign). Trends between faces are barely tested. No measured case had a halogen, a precursor or a large ligand, or was on Mo or a compound. In all 26 whole reactions that were checked against tabulated enthalpies (of metal halides, carbonyls and RuO₄), all four methods put the way from the gaseous precursor to the film too far uphill, by a mean 1.6 to 1.9 eV a molecule (47% to 57% of the mean size). Their spread doesn't show this error, and how it's shared among the steps is unknown."], "members": [{"member": "Al₃Sc(111)", "rev-vdW-DF2": -0.28, "r²SCAN+rVV10": -0.33, "optB88-vdW": -0.24, "RPBE": -0.15}, {"member": "CoAl(110)", "rev-vdW-DF2": -0.21, "r²SCAN+rVV10": -0.37, "optB88-vdW": -0.05, "RPBE": -0.5}, {"member": "IrAl(110)", "rev-vdW-DF2": -0.12, "r²SCAN+rVV10": -0.3, "optB88-vdW": 0.1, "RPBE": -0.29}, {"member": "NiAl(100)", "note": "Al(Me-amd)(C2H5)2* is 0.41 eV higher in rev-vdW-DF2 in the lowest pose found with no bond past the usual limit.", "rev-vdW-DF2": 0.1, "r²SCAN+rVV10": 0.23, "optB88-vdW": 0.09, "RPBE": -0.3}, {"member": "NiAl(110)", "rev-vdW-DF2": 0.12, "r²SCAN+rVV10": 0.12, "optB88-vdW": 0.15, "RPBE": -0.29}, {"member": "Ni₂Al₃(10-11)", "rev-vdW-DF2": -0.2, "r²SCAN+rVV10": -0.3, "optB88-vdW": -0.06, "RPBE": -0.68}, {"member": "RhAl(110)", "rev-vdW-DF2": 0.08, "r²SCAN+rVV10": 0.0, "optB88-vdW": 0.2, "RPBE": -0.25}, {"member": "RuAl(100)", "rev-vdW-DF2": 0.15, "r²SCAN+rVV10": 0.27, "optB88-vdW": 0.12, "RPBE": -0.42}, {"member": "RuAl(110)", "rev-vdW-DF2": -0.04, "r²SCAN+rVV10": 0.08, "optB88-vdW": 0.02, "RPBE": -0.58}, {"member": "η₂-CuAl(001)", "rev-vdW-DF2": -0.26, "r²SCAN+rVV10": -0.35, "optB88-vdW": -0.12}, {"member": "θ-CuAl₂(001)", "rev-vdW-DF2": 0.21, "r²SCAN+rVV10": 0.23, "optB88-vdW": 0.35, "RPBE": -0.27}, {"member": "θ-CuAl₂(101)", "rev-vdW-DF2": 0.17, "r²SCAN+rVV10": 0.24, "optB88-vdW": 0.2, "RPBE": -0.06}]}, {"quantity": "the barrier, as the rise from the reactants to the highest of them, the top and the products, in eV"}]}